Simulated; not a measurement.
{"formula": "LaNb(PO4)2(SO4)", "space_group": "Cc", "property": "orbital make-up of the electronic states", "method": {"name": "r²SCAN, with Löwdin's projections of the states", "program": "our DFT code", "known_error": "In our tests on 61 crystals, our DFT code and VASP agreed within 0.05 eV on a centre and 1 point on a share nine times in ten, but another choice of orbitals often changes a share by 10 to 60% of itself, and typically moves a centre by 0.1 eV, or by 0.3 for an early metal's d and 0.7 for a metal's p."}, "notes": ["Our DFT code projects the states on free atoms' orbitals, made orthogonal by Löwdin's method, and our own script averages over energy, so counts and shares are approximate.", "A shell's centre is the mean energy of the middle 80% of its filled states, over all its element's atoms, and its marks are the means around their 10% and 90% points. Its count includes its share of the bonds, so a formally empty shell has one too.", "What a shell has below the lowest energy that is counted, as in the 2s bands of N, O and F, is left out, so its count can be short.", "Energies are from the valence-band top, and states are counted down to −12 eV. A shell may have gaps between its marks, so its centre is a mean and needn't be a level. Weight in a distant band can pull a mark far out, and the centre too.", "The shares of the highest filled and the lowest empty state are means over any states that are degenerate with them. Those within 0.3 eV can differ, since a flatter band nearby can outweigh that state.", "The rest of the states lies in shells that aren't named, such as most elements' outer s, or in no orbital, as between the atoms. Most metals' empty p shells aren't projected on, so their neighbours' counts and shares take in part of that weight.", "The d shell of La is wide enough to take in part of the neighbours' states, so its weight in the filled states can be too high.", "The f shell of La is empty in the free atom, so its count is mixed in from other states, and its weight in the filled states depends much on the projection.", "The remaining notes are on the crystal's structure and ground state.", "The gap in r²SCAN is typically 20 to 30% too narrow, by our tests."], "caution": "The crystal's structure or ground state is in some doubt; see the notes after the results.", "values": {"filled_shells": {"La 5d": {"electrons_per_atom": 1.1, "centre_eV": -3.74, "lower_mark_eV": -7.1, "upper_mark_eV": -1.0}, "La 4f": {"electrons_per_atom": 0.2, "centre_eV": -2.38, "lower_mark_eV": -5.8, "upper_mark_eV": -0.5}, "Nb 4d": {"electrons_per_atom": 2.5, "centre_eV": -4.91, "lower_mark_eV": -8.7, "upper_mark_eV": -1.9}, "P 3p": {"electrons_per_atom": 1.0, "centre_eV": -4.93, "lower_mark_eV": -7.1, "upper_mark_eV": -2.1}, "S 3p": {"electrons_per_atom": 1.2, "centre_eV": -6.64, "lower_mark_eV": -7.8, "upper_mark_eV": -3.9}, "O 2p": {"electrons_per_atom": 4.9, "centre_eV": -2.99, "lower_mark_eV": -6.8, "upper_mark_eV": -0.6}}, "shares_within_0.3_eV_of_the_valence_band_top_percent": {"O 2p": 96, "La 5d": 1, "Nb 4d": 1, "P 3p": 1, "the rest": 2}, "shares_within_0.3_eV_of_the_conduction_band_bottom_percent": {"Nb 4d": 69, "O 2p": 22, "P 3p": 2, "S 3p": 1, "the rest": 6}, "shares_of_the_highest_filled_state_percent": {"O 2p": 97, "P 3p": 1, "the rest": 2}, "shares_of_the_lowest_empty_state_percent": {"Nb 4d": 69, "O 2p": 21, "P 3p": 3, "the rest": 7}}, "structure": {"cell": {"a": 15.672, "b": 9.022, "c": 9.307, "beta": 124.98}, "sites": [["La", "4a", -0.006, 0.2481, -0.0089], ["Nb", "4a", 0.2193, 0.2609, 0.6654], ["P", "4a", 0.1425, 0.4775, 0.8586], ["P", "4a", 0.4691, 0.345, 0.855], ["S", "4a", 0.2398, 0.0687, 0.3648], ["O", "4a", 0.0633, 0.4369, 0.2004], ["O", "4a", 0.0672, 0.2406, 0.5092], ["O", "4a", 0.1005, 0.3615, 0.9171], ["O", "4a", 0.1699, 0.1606, 0.2137], ["O", "4a", 0.216, 0.4124, 0.5152], ["O", "4a", 0.2172, 0.3983, 0.8187], ["O", "4a", 0.217, 0.092, 0.8142], ["O", "4a", 0.2229, 0.0914, 0.506], ["O", "4a", 0.3478, 0.097, 0.431], ["O", "4a", 0.3704, 0.2532, 0.8091], ["O", "4a", 0.4635, 0.5039, 0.4166], ["O", "4a", 0.4717, 0.3477, 0.6971]], "relaxed_in": "r²SCAN", "starting_structure": "a calculated one from the Materials Project"}, "ground_state": {"method": "r²SCAN", "program": "our DFT code", "energy_above_hull_meV_per_atom": 62, "magnetic_order": "none"}, "notes_on_the_results": {"notes": ["The remaining notes are on the crystal's structure and ground state.", "The crystal's relaxation moved far from the starting structure."]}, "run_times": {"this_property": ["Our DFT code, r²SCAN single point with density of states (34 atoms, 4×4×4 k-mesh, 9×9×9 k-mesh for the density of states): 4.2 min on 16 vCPUs (AMD EPYC)."]}}